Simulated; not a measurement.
{"formula": "Cs3Sn2I4Br3", "space_group": "Imm2", "property": "Bader charges", "method": {"name": "r²SCAN+rVV10, with Bader's analysis of the density", "program": "our DFT code", "known_error": "In our tests on over 100 crystals, our DFT code's and VASP's mean charges of an element differed by 0.01 e in the median, and by about 0.3 e at most, in perchlorates, where our DFT code's match a calculation with all the electrons."}, "notes": ["Sites are numbered by element in the order of the structure's list, and are given only where an element's atoms differ by 0.05 e or more.", "A Bader charge is not an oxidation state: in a salt it's usually smaller, and in an alloy it also counts how the atoms share the space.", "Our own script averages the atoms' charges, and gives any maximum of the density on a bond between two like atoms of a non-metal or metalloid to those atoms.", "The values leave out spin–orbit coupling.", "The remaining notes are on the crystal's structure and ground state.", "With spin–orbit coupling a gap in r²SCAN+rVV10 is usually too narrow, so it needn't be nearer the real one than the gap without."], "caution": "The crystal's structure or ground state is in some doubt; see the notes after the results.", "structure": {"cell": {"a": 5.788, "b": 30.488, "c": 6.13}, "sites": [["Cs", "2a", 0, 0, 0], ["Cs", "4d", 0, 0.1771, 0.0622], ["Sn", "4d", 0, 0.4034, 0.061], ["I", "4d", 0, 0.3013, 0.0611], ["I", "4d", 0, 0.4098, 0.5621], ["Br", "2b", 0, 0.5, 0.0664], ["Br", "4d", 0, 0.0952, 0.564]], "relaxed_in": "r²SCAN+rVV10", "starting_structure": "a calculated one from the Alexandria database"}, "values": {"mean_charges_e": {"Cs": 0.86, "Sn": 1.07, "I": -0.65, "Br": -0.69}, "charges_of_unlike_sites_e": {"I1": -0.7, "I2": -0.61}, "mean_basin_volumes_Å3": {"Cs": 42.9, "Sn": 22.8, "I": 55.7, "Br": 41.4}}, "ground_state": {"method": "r²SCAN+rVV10", "program": "our DFT code", "energy_above_hull_meV_per_atom": 20, "magnetic_order": "none"}, "notes_on_the_results": {"notes": ["The basins leave out 4% of the cell, where the density is under 0.001 electrons per bohr³.", "The remaining notes are on the crystal's structure and ground state.", "At its size, the gap in r²SCAN+rVV10 is typically 20 to 40% too narrow, by our tests, and can be under half the real one."]}, "run_times": {"this_property": ["Our DFT code, r²SCAN+rVV10 single point with Bader charges (12 atoms, 80 k-points): 94 s on 4 vCPUs (Intel Xeon)."]}}